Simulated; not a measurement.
{"material": "amorphous Sb₄₂Ge₁₈S₂₃Te₁₇", "family": "infrared chalcogenide glasses", "design": {"base": "Sb", "second": "Ge", "second_percent": 18, "third": "S", "third_percent": 23, "fourth": "Te", "fourth_percent": 17}, "nominal_atomic_percent": {"Ge": 18.0, "S": 23.0, "Sb": 42.0, "Te": 17.0}, "method": "One cell of this glass, which learned potentials quenched from the melt and DFT then relaxed. One cell's values scatter about the glass's. The melts were cooled under a load, which was chosen to bring six trial glasses near their measured densities. So fast a quench leaves more disorder than a real glass has, and the composition may really crystallise or unmix. VASP then calculated the cells in r²SCAN+rVV10 at one k-point, without spin. A cell counts as relaxed if no force is over 0.15 eV/Å. A learned potential proposes how the ions follow a strain or a field, and directions in which it slides are pinned. That can leave one cell's modulus a fifth too high. The moduli are Voigt's averages, an upper bound. Neighbours are counted within 0.4 Å of the sum of their covalent radii but not across four-membered rings, and their means are over the atoms. The mean bond length averages each kind of bond's median. The formation energy is from the elements' crystals and molecules, whose runs had their own cutoff and k-meshes, with no correction. The electrons' responses are plain r²SCAN's. The spectrum is of independent electrons on a finer mesh, with the empty bands raised by HSE06's shift. Tauc's line is fitted where α is 100,000 to 400,000 per cm. The index is at 1550 nm, from that spectrum alone. The index leaves out the defects' absorption, below the Tauc gap or under 0.25 eV in r²SCAN. A nearly gapless cell's index can be a fifth from the others'.", "check_against_measurements": {"summary": "Against measurements on chalcogenide films and glasses, this method's mean error, and its root-mean-square error in a change, were: density 3% low and 4% (32 cases, and 1 with no value); Young's modulus 14% low and 20% (32 cases); index 7% high and 11% (18 cases); dielectric constant κ 4% high and 24% (8 cases, and 2 with no value); Tauc gap 22% low and 29% (27 cases). Over amorphous materials of all sorts, they were 1% high and 2% for 50 bond lengths, and 1% high and 13% for 53 coordination numbers. Between like materials the Tauc gap did no better than predicting no change. There were too few cases to judge dielectric constant κ. No formation energy or thermal conductivity was compared.", "properties": {"density": {"bar": "met", "least_change_taken_as_resolved": "10%"}, "Young's modulus": {"bar": "missed, with an error in a change of 20%, against a bar of 13% and 44% for predicting no change", "least_change_taken_as_resolved": "22%"}, "refractive index": {"bar": "missed, with an error in a change of 11%, against a bar of 3.5% and 22% for predicting no change", "least_change_taken_as_resolved": "13%"}, "mean bond length": {"bar": "missed, with an error in a change of 2.7% among films, against a bar of 2% and 22% for predicting no change", "least_change_taken_as_resolved": "4%"}, "mean coordination number": {"bar": "missed, with an error in a change of 13% (15% among films), against a bar of 10% and 69% for predicting no change", "least_change_taken_as_resolved": "17%"}}, "failed": {"Tauc gap, between like materials": "an error in a change of 29%, against a bar of 9% and 24% for predicting no change"}}, "atoms_in_the_cell": {"Ge": 18, "S": 23, "Sb": 42, "Te": 17}, "density_g_per_cm3": 5.204, "youngs_modulus_gpa": 29.182, "mean_coordination": 2.88, "mean_bond_length_angstrom": 2.679, "formation_energy_ev_per_atom": -0.036, "refractive_index": 4.386, "tauc_gap_ev": 0.706, "bulk_modulus_gpa": 19.797, "shear_modulus_gpa": 11.632, "hse06_gap_between_levels_at_gamma_ev": 0.829, "failures": ["It gave no response to a field. Its Born charges missed their sum rule by over 0.1 e an atom, as a stalled run's can, and it is left out."], "structure_from_the_learned_potential": {"cubic_cell_side_angstrom": 14.308, "positions_angstrom": {"Ge": [[4.658, 9.39, 12.33], [8.93, 9.138, 7.186], [10.04, 0.089, 6.611], [6.705, 0.828, 12.16], [13.193, 2.847, 10.422], [1.756, 11.116, 5.727], [13.673, 13.821, 7.017], [7.207, 1.458, 1.429], [9.423, 6.646, 12.502], [2.646, 1.546, 12.495], [8.079, 2.991, 12.469], [7.777, 11.897, 4.481], [8.394, 7.047, 0.513], [12.712, 3.942, 3.139], [10.81, 5.778, 10.256], [10.91, 12.02, 8.775], [9.861, 9.959, 1.406], [3.337, 12.374, 13.1]], "S": [[6.056, 12.572, 3.211], [10.792, 2.902, 3.787], [3.601, 0.359, 0.028], [8.495, 13.599, 12.324], [12.587, 4.937, 11.658], [6.709, 1.111, 9.728], [12.652, 1.476, 6.476], [5.396, 11.491, 12.54], [1.011, 10.762, 7.831], [7.828, 9.222, 0.814], [0.815, 9.5, 4.499], [9.673, 12.826, 3.692], [3.911, 10.622, 5.513], [1.604, 6.724, 2.329], [14.066, 2.124, 3.016], [9.642, 3.024, 10.794], [3.619, 0.094, 10.877], [11.278, 8.942, 14.306], [4.463, 3.056, 12.076], [11.888, 4.785, 8.429], [1.197, 3.157, 10.184], [2.802, 6.986, 6.067], [10.53, 14.25, 8.866]], "Sb": [[3.263, 4.331, 4.529], [4.74, 8.429, 0.536], [0.894, 13.319, 1.592], [7.811, 3.359, 9.119], [1.341, 13.699, 5.222], [6.206, 8.335, 10.438], [0.836, 3.848, 0.505], [6.027, 5.803, 0.554], [12.565, 5.265, 0.834], [7.674, 9.228, 4.798], [12.109, 12.188, 12.897], [4.76, 2.483, 0.803], [11.561, 8.582, 7.12], [11.642, 8.431, 10.009], [7.377, 4.36, 4.768], [1.014, 3.147, 6.02], [2.47, 8.643, 8.77], [14.195, 14.016, 9.623], [1.987, 7.799, 0.093], [6.848, 1.595, 4.092], [12.13, 0.863, 4.126], [10.339, 8.849, 3.793], [9.725, 12.629, 1.246], [13.57, 2.071, 13.15], [5.227, 6.744, 6.944], [13.58, 9.729, 0.597], [3.114, 8.625, 4.163], [13.538, 7.458, 2.505], [11.234, 1.259, 0.407], [2.367, 12.588, 9.245], [4.381, 2.164, 9.766], [9.1, 3.2, 0.603], [10.721, 0.25, 12.043], [13.051, 11.431, 10.291], [6.894, 13.111, 0.911], [0.076, 6.913, 8.616], [14.09, 6.921, 11.496], [8.274, 11.122, 8.871], [10.665, 5.846, 6.584], [1.828, 4.629, 8.326], [5.206, 3.903, 6.6], [0.247, 13.675, 13.087]], "Te": [[9.785, 6.331, 2.677], [2.668, 11.143, 1.205], [3.371, 14.2, 7.091], [5.703, 6.293, 3.41], [7.527, 13.096, 6.826], [4.267, 6.343, 9.651], [12.034, 11.895, 6.358], [7.076, 5.428, 11.936], [5.364, 10.11, 8.489], [2.101, 9.614, 11.502], [9.256, 9.167, 11.389], [12.975, 11.807, 2.476], [9.159, 2.692, 6.82], [2.06, 5.458, 12.734], [8.282, 6.722, 8.13], [4.031, 1.68, 3.514], [13.706, 5.323, 5.158]]}}, "structure_relaxed_by_dft": {"cubic_cell_side_angstrom": 14.384, "positions_angstrom": {"Ge": [[4.649, 9.284, 12.307], [9.109, 9.245, 7.212], [10.205, 0.089, 6.641], [6.774, 0.825, 12.291], [13.219, 2.863, 10.514], [1.733, 11.093, 5.721], [13.822, 13.911, 7.032], [7.187, 1.381, 1.499], [9.451, 6.669, 12.671], [2.671, 1.507, 12.582], [8.123, 2.978, 12.629], [7.922, 12.089, 4.479], [8.366, 7.163, 0.59], [12.751, 3.982, 3.176], [10.794, 5.884, 10.292], [11.061, 12.102, 8.817], [9.884, 10.128, 1.378], [3.332, 12.286, 13.131]], "S": [[6.049, 12.595, 3.31], [10.837, 2.969, 3.882], [3.681, 0.283, 0.015], [8.564, 13.665, 12.347], [12.541, 4.954, 11.682], [6.759, 1.15, 9.846], [12.831, 1.547, 6.577], [5.386, 11.393, 12.636], [1.053, 10.807, 7.854], [7.823, 9.333, 0.989], [0.747, 9.437, 4.582], [9.633, 13.23, 3.545], [3.885, 10.548, 5.493], [1.534, 6.714, 2.277], [14.053, 2.135, 3.011], [9.65, 3.054, 10.919], [3.643, 0.059, 10.913], [11.282, 9.138, 14.283], [4.452, 3.052, 12.089], [11.836, 4.829, 8.492], [1.163, 3.182, 10.293], [2.828, 6.896, 6.053], [10.76, 14.358, 8.883]], "Sb": [[3.327, 4.482, 4.57], [4.669, 8.376, 0.479], [0.938, 13.444, 1.536], [7.816, 3.406, 9.258], [1.358, 13.672, 5.155], [6.314, 8.231, 10.46], [0.787, 3.883, 0.503], [5.999, 5.83, 0.81], [12.566, 5.343, 0.864], [7.891, 9.427, 4.801], [12.237, 12.281, 12.874], [4.734, 2.407, 0.861], [11.732, 8.602, 7.234], [11.67, 8.586, 10.174], [7.486, 4.306, 4.804], [1.094, 3.183, 5.938], [2.484, 8.589, 8.752], [0.092, 14.065, 9.647], [1.93, 7.777, 0.045], [6.819, 1.519, 4.167], [12.162, 0.93, 4.27], [10.546, 9.047, 3.752], [9.554, 12.802, 1.128], [13.579, 2.141, 13.246], [5.283, 6.787, 6.912], [13.6, 9.835, 0.549], [3.063, 8.587, 4.142], [13.562, 7.543, 2.495], [11.281, 1.148, 0.393], [2.509, 12.571, 9.212], [4.395, 2.119, 9.826], [9.154, 3.098, 0.695], [10.778, 0.279, 12.035], [13.242, 11.493, 10.295], [6.701, 13.112, 0.99], [0.072, 6.885, 8.691], [14.031, 6.958, 11.543], [8.397, 11.225, 8.916], [10.764, 5.92, 6.601], [1.818, 4.604, 8.393], [5.289, 3.914, 6.604], [0.267, 13.863, 13.044]], "Te": [[9.914, 6.49, 2.723], [2.634, 11.196, 1.196], [3.461, 14.093, 6.964], [6.025, 6.668, 3.66], [7.672, 13.216, 6.887], [4.291, 6.289, 9.663], [12.096, 12.019, 6.321], [7.041, 5.414, 12.196], [5.552, 10.089, 8.54], [2.068, 9.619, 11.457], [9.154, 9.158, 11.519], [13.048, 11.947, 2.392], [9.126, 2.696, 6.939], [1.986, 5.424, 12.78], [8.325, 6.836, 8.117], [4.017, 1.723, 3.57], [13.824, 5.369, 5.171]]}}, "run_times": ["melt and quench on a learned NEP in LAMMPS, and an anneal on PET-MAD-S 1.6, 6 runs (100 atoms): 1,025 to 1,444 s each on 4 vCPUs (AMD EPYC).", "r²SCAN+rVV10 relaxation in VASP, 6 runs (100 atoms): 597 to 3,266 s each on 16 vCPUs (AMD EPYC, Intel Xeon).", "r²SCAN response to a field in VASP, 2 runs (100 atoms): 4,006 to 11,762 s each on 16 vCPUs (AMD EPYC).", "r²SCAN+rVV10 force constants in VASP (100 atoms): 726 s on 16 vCPUs (AMD EPYC).", "r²SCAN+rVV10 elastic constants in VASP, 6 runs (100 atoms): 770 to 1,830 s each on 16 vCPUs (AMD EPYC, Intel Xeon).", "HSE06 levels in VASP, 4 runs (100 atoms): 158 to 318 s each on 16 vCPUs (AMD EPYC, Intel Xeon).", "r²SCAN optical spectrum in VASP, 4 runs (100 atoms): 467 to 999 s each on 16 vCPUs (AMD EPYC, Intel Xeon).", "r²SCAN response to a field in VASP, with no result, 2 runs: 61 to 63 s each on 16 vCPUs (Intel Xeon)."]}